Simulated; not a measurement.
{"formula": "HfO2", "space_group": "Pca2_1", "property": "surface energy and band edges", "of": {"face": "(1 1 0)", "termination": "2 O, with O at 0.11 Å beneath it as cut"}, "method": {"name": "r²SCAN on a slab, with HSE06 for the band edges that are marked so", "program": "dft", "known_error": "In our tests on ten faces, ionisation energies were on average 0.4 eV off in HSE06 and 0.8 in r²SCAN, and up to 1.1 and 1.7 too low (MgO), and seven faces' affinities 0.3 and 0.4 eV off on average, and up to 0.9 and 1.2; the surface energy is untested."}, "notes": ["The band edges are the crystal's own, and leave out the face's states in the gap.", "The cut breaks 16.3 Hf–O (2.03 to 2.24 Å) bonds per nm², for the two new faces together.", "The slab is bare and stoichiometric. A learned potential (PET-OMat) chose its cut and starting positions, from which r²SCAN relaxed it, with its middle held. A reconstruction may have been missed.", "The values leave out spin–orbit coupling.", "The remaining notes are on the crystal's structure and ground state.", "The gap in r²SCAN is typically 20 to 30% too narrow, by our tests."], "caution": "Some of these results are doubtful; see the notes after them.", "structure": {"cell": {"a": 5.247, "b": 5.03, "c": 5.059}, "sites": [["Hf", "4a", 0.0325, 0.233, 0], ["O", "4a", 0.133, 0.43, 0.3604], ["O", "4a", 0.2321, 0.9612, 0.7499]], "relaxed_in": "r²SCAN", "starting_structure": "a calculated one from the Materials Project", "slab": {"atoms": 60, "thickness_A": 18.2, "surface_cell": {"a": 5.06, "b": 7.27, "gamma": 90.0}}}, "values": {"surface_energy_J_per_m2": 1.8, "ionisation_energy_eV": 6.33, "electron_affinity_eV": 1.38, "ionisation_energy_hse06_eV": 7.02, "electron_affinity_hse06_eV": 0.94, "gap_at_face_eV": 4.35, "filled_surface_states_above_valence_top_eV": 0.49, "empty_surface_states_below_conduction_bottom_eV": 0.1, "tensile_surface_stress_averaged_over_directions_N_per_m": -0.7, "outer_atoms_move_out_from_slab_middle_A": {"O": -0.03}}, "measured": ["Measured on HfO2 (phase not stated): electron affinity 2.7 eV.", "Measured on HfO2 (phase not stated): electron affinity 2.5 eV."], "ground_state": {"method": "r²SCAN", "program": "dft", "energy_above_hull_meV_per_atom": 20, "magnetic_order": "none"}, "notes_on_the_results": {"notes": ["The surface stress isn't converged with thickness: a thinner slab gives -1.0 N/m.", "The remaining notes are on the crystal's structure and ground state.", "The crystal lies 20 meV per atom above another structure of this formula, a measured one (COD 1528988) in space group P2_1/c."]}, "run_times": {"this_property": ["The learned potential PET-OMat, first guess at the structure, which DFT may not use (12 atoms): 10 s on 4 vCPUs (AMD EPYC).", "The learned potential PET-OMat, screening and relaxations of candidate slabs, 4 runs (at most 128 atoms): from 27 s (1 face) to 4.0 min (12 faces) on 16 vCPUs (AMD EPYC), summing to 7.8 min.", "r²SCAN relaxation in a fixed cell, 6 runs (cell with vacuum): from 30 s (24 atoms, 16 k-points, 4 steps) to 22 min (96 atoms, 8 k-points, 7 steps) on 16 vCPUs, summing to 36 min.", "r²SCAN single point, 4 runs (cell with vacuum): from 57 s (60 atoms, 6 k-points) to 7.5 min (96 atoms, 8 k-points) on 16 vCPUs (Intel Xeon), summing to 11 min.", "r²SCAN single point, 8 runs: from 14 s (12 atoms, 80 k-points) to 1.8 min (36 atoms, 16 k-points, cell with vacuum) on 4 vCPUs, summing to 6.5 min.", "r²SCAN single point with band energies, 3 runs (cell with vacuum): from 69 s (36 atoms, 16 k-points, bands at 38 k-points) to 29 min (96 atoms, 8 k-points, bands at 18 k-points) on 16 vCPUs, summing to 35 min.", "r²SCAN single point with band energies, 2 runs (12 atoms, bands at 1 k-point): 7 s (36 k-points) and 10 s (54 k-points) on 4 vCPUs (Intel Xeon).", "HSE06 single point with band energies (12 atoms, 36 k-points, bands at 5 k-points): 30 s on 16 vCPUs (AMD EPYC).", "HSE06 single point, 3 runs (cell with vacuum): from 5.7 min (24 atoms, 9 k-points) to 7.4 h (60 atoms, 6 k-points) on 16 vCPUs, summing to 7.6 h.", "Together these used 147 vCPU-hours.", "These runs were for 3 cuts of its faces together."]}}